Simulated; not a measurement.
{"formula": "Sc2ZrIr", "space_group": "Pnma", "property": "electric field gradients and quadrupole couplings", "method": {"name": "r²SCAN", "program": "dft", "known_error": "These runs use's own PAW data, which differ from the ground state's."}, "notes": ["The gradients are for atoms at rest. Vzz is the tensor's principal value of largest size. A coupling is the size of eQVzz/h, for the isotope's tabulated quadrupole moment Q (Stone, IAEA, INDC(NDS)-0833, 2021).", "Spin–orbit coupling is left out, which can move the gradients at and beside Ir. In our tests it moved some heavy elements' by next to nothing, and Bi's in Bi₂Se₃ by over half."], "caution": "Some of these results are doubtful; see the notes after them.", "values": {"sites": {"Sc": {"Vzz_1e21_V_per_m2": 3.42, "asymmetry": 0.79, "isotope": "45Sc", "quadrupole_coupling_size_MHz": 18.2, "highest_NQR_line_MHz": 3.64}, "Zr": {"Vzz_1e21_V_per_m2": -9.13, "asymmetry": 0.58, "isotope": "91Zr", "quadrupole_coupling_size_MHz": 38.9, "highest_NQR_line_MHz": 11.0}, "Ir": {"Vzz_1e21_V_per_m2": 33.2, "asymmetry": 0.51, "Vzz_axis": "along a", "isotope": "191Ir", "quadrupole_coupling_size_MHz": 654, "highest_NQR_line_MHz": 341}}}, "structure": {"cell": {"a": 6.649, "b": 8.769, "c": 5.944}, "sites": [["Sc", "8d", 0.1785, 0.059, 0.1767], ["Zr", "4c", 0.0275, 0.25, 0.6134], ["Ir", "4c", 0.3888, 0.25, 0.4633]], "relaxed_in": "r²SCAN", "starting_structure": "a calculated one from the Alexandria database"}, "ground_state": {"method": "r²SCAN", "program": "dft", "energy_above_hull_meV_per_atom": 78, "magnetic_order": "none"}, "notes_on_the_results": {"notes": ["By Löwdin's projections in the DFT code, Ir's d orbitals hold 8.09 electrons, and dxy + dx²−y² − (dxz + dyz)/2 − dz² is +0.02, with z along the axis of Vzz. These counts move charge from anions to cations, so they compare only between sites with like neighbours, and to about 0.03 electron. A positive imbalance makes Vzz more positive, but uneven p orbitals, which aren't counted, often outweigh it.", "The gradient at Ir is less sure than the known error says.", "At Sc and Zr, a coarser mesh of k-points may change the gradient by up to a quarter, or by 0.04 × 10²¹ V/m² where it is small."]}, "run_times": {"this_property": ["r²SCAN single point with electric field gradients (16 atoms, 540 k-points): 2.1 min on 4 vCPUs (Intel Xeon).", "r²SCAN single point with electric field gradients on a coarser k-mesh as a check (16 atoms, 240 k-points): 48 s on 4 vCPUs (Intel Xeon).", "r²SCAN single point (16 atoms, 240 k-points): 36 s on 16 vCPUs (Intel Xeon).", "Together these used 21 vCPU-minutes."]}}